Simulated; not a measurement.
{"formula": "FeRhGe2", "space_group": "Pmc2_1", "property": "magnetic ground state among collinear orders", "method": {"name": "r²SCAN", "program": "dft", "known_error": "On metals of V to Ni other than oxides and halides in our tests, it told rightly whether a magnet has a net moment or is an antiferromagnet in 82 of 96, made strong magnets' net moments 14% too large on average, and gave moments to 13 of 22 that have no magnetic order. Its competing phases and elements may have used any of our builds. Put on one zero, their energies agreed within 0.13 meV per atom in nine of ten, but about one magnetic run in fifty ended in another state."}, "notes": ["The moments are spins alone, and a site's is that within a sphere whose radius is about 0.4 of its atom's shortest bond.", "A label such as Ge1 counts that element's sites, in the structure's order.", "r²SCAN puts the magnetic metals Cr, Fe and Co too low in energy beside many of their compounds, so one that has been made can seem unstable, most of all where that element is among its competing phases.", "Plain r²SCAN's moments in the antiferromagnetic metals that we tested were about right where the measured ones are large, but 1 to 2 μB too high where those are about 2 μB or less. Plain r²SCAN also gives moments, small or large, to many metals that have no magnetic order."], "caution": "Some of these results are doubtful; see the notes after them.", "structure": {"cell": {"a": 3.378, "b": 6.278, "c": 5.589}, "sites": [["Fe", "2a", 0, 0.0475, 0], ["Rh", "2b", 0.5, 0.4369, 0.0108], ["Ge", "2a", 0, 0.3234, 0.319], ["Ge", "2b", 0.5, 0.1801, 0.6881]], "relaxed_in": "r²SCAN", "starting_structure": "a calculated one from the Open Quantum Materials Database"}, "values": {"magnetic_order": "antiferromagnetic", "kind_of_order_is_decided_in_this_method": true, "net_moment_μB_per_formula_unit": 0.0, "site_moments_μB": {"Fe": [2.56, -2.56], "Rh": [0.03, -0.03], "Ge1": [0.04, -0.04], "Ge2": [0.06, -0.06]}, "list_of_orders": [{"order": "the ground state's order (spins opposed in none of the Fe–Fe pairs at 2.85 Å, none at 3.39 Å and all at 6.26 Å)", "energy_meV_per_magnetic_atom": -9.5}, {"order": "parallel spins", "energy_meV_per_magnetic_atom": 0}, {"order": "spins opposed in none of the Fe–Fe pairs at 2.85 Å, all at 3.39 Å and all at 6.26 Å", "energy_meV_per_magnetic_atom": 40}, {"order": "spins opposed in none of the Fe–Fe pairs at 2.85 Å, all at 3.39 Å and none at 6.26 Å", "energy_meV_per_magnetic_atom": 45}, {"order": "spins opposed in all of the Fe–Fe pairs at 2.85 Å, none at 3.39 Å and all at 6.26 Å", "energy_meV_per_magnetic_atom": 76}]}, "ground_state": {"method": "r²SCAN", "program": "dft", "energy_above_hull_meV_per_atom": 70}, "notes_on_the_results": {"notes": ["By their coarse meshes of k-points, the list's energies can be several meV off.", "Spins are parallel out to 5.59 Å, and opposed in all of the Fe–Fe pairs at 6.28 Å and in all at 6.33 Å. The spins form alternating (010) layers, 6.3 Å apart.", "This is the lowest state found from 13 collinear starts. The list's distances and energies, per Fe, are from rougher runs with fewer k-points, on the structure relaxed from parallel spins. With the two compared states relaxed and with the full k-points, this state lies 10.4 meV per Fe below parallel spins. The list leaves out further states, from +47 up."]}}